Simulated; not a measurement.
{"formula": "Li3AsSe4", "space_group": "Pmn2_1", "property": "effective masses", "method": {"name": "r²SCAN without spin–orbit coupling or phonons, as the bare bands' conductivity masses, averaged over each edge's carriers at 300 K", "program": "The DFT code and BoltzTraP2 26.3.1", "known_error": "In our tests against HSE06 with spin–orbit coupling, r²SCAN's mean masses were 8% off for the electrons of 12 semiconductors and 13% off for the holes of nine, which were mostly too light."}, "notes": ["A carrier's mass is the harmonic mean over directions.", "The distance to the next band is the least at one k-point, among the states within 0.1 eV of the edge.", "Coordinates of k are in the reciprocal axes of the conventional cell.", "The remaining notes are on the crystal's structure and ground state.", "The gap in r²SCAN is typically 20 to 30% too narrow, by our tests."], "values": {"electron_mass_mₑ": 0.95, "electron_masses_by_direction_mₑ": {"along c": 0.64, "along a": 0.71, "along b": 5.8}, "electron_density_of_states_mass_mₑ": 1.8, "effective_density_of_conduction_states_at_300_K_per_cm3": 6.1e+19, "conduction_bottom_at": "near k = (0, 0, 0.39)", "distance_to_the_next_conduction_band_eV": 0.0, "hole_mass_mₑ": 1.7, "hole_masses_by_direction_mₑ": {"along a": 1.4, "along b": 1.6, "along c": 2.2}, "hole_density_of_states_mass_mₑ": 1.5, "effective_density_of_valence_states_at_300_K_per_cm3": 4.8e+19, "valence_top_at": "zone-boundary point k = (0, 0.5, 0)", "distance_to_the_next_valence_band_eV": 0.06}, "structure": {"cell": {"a": 8.272, "b": 7.016, "c": 6.637}, "sites": [["Li", "2a", 0, 0.1472, 0], ["Li", "4b", 0.2421, 0.3153, 0.4859], ["As", "2a", 0, 0.8196, 0.4875], ["Se", "2a", 0, 0.1306, 0.6078], ["Se", "2a", 0, 0.8072, 0.1361], ["Se", "4b", 0.2307, 0.6634, 0.6027]], "relaxed_in": "r²SCAN", "starting_structure": "a calculated one from the Alexandria database"}, "ground_state": {"method": "r²SCAN", "program": "dft", "energy_above_hull_meV_per_atom": 15, "magnetic_order": "none"}, "run_times": {"this_property": ["r²SCAN single point with band energies, 6 runs (16 atoms, 36 k-points): from 13 s (bands at 36 k-points) to 64 s (bands at 320 k-points) on 16 vCPUs, summing to 3.2 min.", "r²SCAN single point with band energies (16 atoms, 36 k-points, bands at 1 k-point): 21 s on 4 vCPUs (Intel Xeon).", "BoltzTraP2, band interpolation and Boltzmann transport (16 atoms, 8 bands, 598 irreducible k-points): 11 s on 4 vCPUs (Intel Xeon).", "Together these used 53 vCPU-minutes."]}}